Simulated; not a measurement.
{"formula": "Cu2SnS3", "space_group": "Cc", "property": "the electronic and static permittivities, Born charges and optical vibrations at Γ", "method": {"name": "the dielectric response, starting from the crystal as relaxed in B3LYP", "program": "our DFT code", "as_run": ["Our DFT code calculated the response to a field and the vibrations at Γ by perturbation theory in B3LYP, for the relaxed crystal. The force constants come from a coarser k-mesh than usual, on which soft polar vibrations come out too soft."], "in_general": "Perturbation theory gives the electronic permittivity and, except in most magnets, the Born charges. Where it can't take the ground state's functional, another stands in. Harmonic vibrations give the ions' part. Against measurements, r²SCAN's electronic permittivity was typically 5% off (HSE06's 2%), at worst 31% high or 66% low, and the top frequency 3%. Across 120 crystals, r²SCAN's static permittivity was typically 4% off below 20, and 21% above. Our DFT code gives the electrons' response and force constants. A repeat uses VASP. Our own scripts take slopes where runs give only forces or Berry phases, impose symmetry and sum rules, find the modes, and apply Gonze and Lee's formulas."}, "caution": "Some of these results are doubtful; see the notes after them.", "values": {"electronic_permittivity": null, "static_permittivity": null, "refractive_index": null, "birefringence": null, "lowest_optical_vibration_at_Γ_in_cm⁻¹": null, "highest_vibration_at_Γ_without_the_longitudinal_shift_in_cm⁻¹": null, "highest_vibration_at_Γ_with_the_longitudinal_shift_in_cm⁻¹": null}, "structure": {"cell": {"a": 6.802, "b": 11.802, "c": 6.817, "beta": 109.37}, "sites": [["Cu", "4a", 0, 0.0831, 0], ["Cu", "4a", 0.0187, 0.2445, 0.4987], ["Sn", "4a", 0.0284, 0.4089, 0.0178], ["S", "4a", 0.3838, 0.086, 0.1262], ["S", "4a", 0.3853, 0.2548, 0.6334], ["S", "4a", 0.4039, 0.4159, 0.1332]], "relaxed_in": "B3LYP", "starting_structure": "a measured one from the Crystallography Open Database"}, "notes_on_the_results": {"notes": ["Our DFT code calculated the response to a field and the vibrations at Γ by perturbation theory in B3LYP, for the relaxed crystal. The force constants come from a coarser k-mesh than usual, on which soft polar vibrations come out too soft.", "This tool's values are printed only as calculated, and are too unsure to count as results. The response to a field didn't converge with the k-points of our usual mesh, and no finer one was run.", "Electronic permittivity ε∞, with the ions held: 8.03 along b, and from 7.69 to 7.84 in the plane of a and c, with a mean of 7.85. Well below the gap and above the vibrations, the mean gives a refractive index of 2.802, and the birefringence is 0.060.", "Born charges in e, as means over directions: Cu1 +1.08, Cu2 +1.07, Sn +3.12 (principal values +2.78, +3.13 and +3.44), S1 −2.10 (principal values −3.45, −1.62 and −1.22), S2 −1.53 (principal values −1.84, −1.47 and −1.27), S3 −1.65 (principal values −2.02, −1.52 and −1.40).", "Static permittivity, with the ions free and the cell held: 11.6 along b, and from 11.1 to 11.8 in the plane of a and c, with a mean of 11.5. Of the 3.64 that the ions add to the mean, 0.74 comes from the vibration at 208 cm⁻¹ (kinetic energy 75% S and 20% Cu) and 0.45 from that at 221 cm⁻¹ (79% S and 13% Cu). The lowest vibration that adds 0.1 or more is at 55 cm⁻¹ (79% Cu and 11% Sn), and adds 0.12. The polar vibrations' mean frequency, weighted by what each adds and taken over inverse squares, is 134 cm⁻¹. That leaves out those under 55 cm⁻¹, which together add only 0.08.", "Optical vibrations at Γ, without the longitudinal shift, run from 53 to 351 cm⁻¹, and number 33. The lowest one's kinetic energy is 81% Cu, and the highest one's 79% S and 20% Sn. With the field that a long polar wave brings, the highest frequency in any direction is 362 cm⁻¹."], "on_the_method": {"caveats": ["This tool's values are printed only as calculated, and are too unsure to count as results."]}}, "run_times": {"this_calculation": ["Our DFT code, B3LYP DFPT Γ-point phonons with their ground state (12 atoms, 20 k-points): 24 min on 16 vCPUs (AMD EPYC).", "Our DFT code, B3LYP single point (12 atoms, 36 k-points): 26 s on 16 vCPUs (AMD EPYC).", "Our DFT code, B3LYP DFPT permittivity and Born charges with their ground state (12 atoms, 36 k-points): 6.0 min on 32 vCPUs (AMD EPYC).", "Together these used 9.7 vCPU-hours."]}}